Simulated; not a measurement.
{"property": "hyperfine couplings of a paramagnetic defect, as ESR and ENDOR would see them", "host": "bixbyite In₂O₃", "formula": "In2O3", "defect": "Al on a site of In next to N on a site of O", "symbol": "Al_In–N_O", "charge": 2, "spin_S": "1/2", "lies_on": "site 2 of In's 2 kinds (6 O at a mean 2.19 Å in the crystal)", "method": "Every coupling is calculated by DFT, and not measured, in the plane-wave PAW program VASP 6.6.1 (a patched build), with the tensors as in Szász, Hornos, Marsman and Gali (Phys. Rev. B 88, 075202). Each is under its method's name: the screened hybrid HSE06; DD-PBE0, an unscreened hybrid with a share of 1/ε∞ = 0.232 of exact exchange (with ε∞ from r²SCAN in our DFT code); the meta-GGA r²SCAN; or the GGA PBEsol. With less exact exchange a trapped carrier tends to spread further. The cell has 160 sites, on r²SCAN's lattice from our DFT code, with one mean-value k-point, a cutoff of 400 eV and the PAW files Al_GW, In_d, N and O. The starting structure and the spin came from an earlier search over sites, shapes and spins, in r²SCAN and HSE06 in our DFT code. HSE06 relaxed it at that spin, aiming at forces under 0.05 eV/Å. Each method was then made self-consistent at that one structure and spin, from HSE06's orbitals. To show the one k-point's error, which is probably smaller in the hybrids, PBEsol was also run on a 2×2×2 Monkhorst–Pack mesh. The contact term includes VASP's perturbative term for the core's polarisation at N and O, which VASP finds with a GGA's potential in every method. It leaves out the frozen core's polarisation at Al and In. The calculation is scalar-relativistic, with no spin–orbit coupling, and so has no g shift and no orbital term. It has no vibrations either. Nuclear spins, moments and abundances are from EasySpin's table, after Stone (IAEA INDC(NDS)-0658 and 0650).", "lab_check": "For nuclei other than transition-metal guests' own, the method passed its check against 73 measured couplings of 45 centres: HSE06's median error in a coupling's size was 7%, with 65 within 30%. DD-PBE0's was 7%, r²SCAN's 10% and PBEsol's 19%. HSE06's median error in 16 measured quadrupole couplings' sizes was 8%, and 58 of 71 centres had the point group of their source's model. Signs weren't checked, and many of the measured values were read from abstracts or from others' tables. Another 8 measured centres have no finished calculation.", "known_error": "In tests in HSE06 on a few centres, the largest coupling of the atom with the most spin changed by up to 7% in a cell twice as large (5 centres, in SiC, AlN, Si₃N₄ and HfO₂), by up to 3% with a higher cutoff and finer grids (9 centres), and by under 1% when relaxed further (10). In the first two of those tests, weaker couplings changed by up to 11% and 6%. All of those were at the Γ point. For five more centres in smaller cells of InGaZnO₄, In₂O₃ and ZnO, three of them at a mean-value point, the higher cutoff and finer grids changed none by over 4%. In narrower gaps the spin reaches further, and the errors are larger: for Se⁺ in Si, in PBEsol, 512 sites on a mesh changed the nearest Si's coupling by about 20%, and a weaker one by over a factor of two. Each PAW file was tested on a few small radicals or free ions, against all-electron X2C in PySCF in the same functional, with the coupling's operator by our own code. Each isotope below has VASP's error in a for the worst test with s-like spin, and for the worst with pure p or d spin, whose a comes from polarisation alone, where there was such a test. Those errors are percentages of the all-electron HSE06 value, and a positive one lies on the side away from zero. With p or d spin, much of r²SCAN's and PBEsol's difference from HSE06 in a is this error in the core's treatment, so b and the atoms' spins compare the functionals more fairly. The field gradients weren't tested in that way. Quadrupole couplings of B, Zn, Ga, Ge and In may be somewhat off. Searching 61 defects again, with three times the random moves, found a lower state at 7 of their 183 stable charges (4%).", "definitions": "Couplings are for H = S·A·I, with the state's whole spin S, and include the sign of the isotope's magnetic moment. The isotropic part a is the contact term. The axial part b is half of the dipolar principal value of largest size, so an axial tensor has a + 2b along its axis and a − b across it. At g = 2, 28.0 MHz splits a line by 1 mT. Vzz is the electric field gradient's principal value of largest size, and η is |Vxx − Vyy|/|Vzz|. In the methods other than HSE06, b and Vzz are from the principal values whose axes lie nearest to HSE06's. An atom's spin is the net spin, in electrons, of all the space that is nearer to it than to any other atom, so a vacancy's is shared among its neighbours. The parts by angular momentum are those within its PAW sphere, which misses much of a diffuse orbital and can take in some of a neighbour's. Places are in Å from the defect's middle. They and the axes are in the Cartesian frame of the primitive cell below. A small v is a vacancy.", "notes": ["The quadrupole coupling of Al may be somewhat too small, through its PAW file."], "structure_in_HSE06": {"in_words": "One Al lies 0.46 Å from a 6-fold site of In, with 4 O at 1.85 to 1.96 Å and 1 N at 1.91 Å. One N lies between the sites, with 1 O at 1.37 Å, 1 Al at 1.91 Å and 1 In at 2.53 Å. A 4-fold site of O is empty, 2.45 Å from the Al and 1.19 Å from the N. Those two atoms are 1.91 Å apart.", "atoms_as_element_x_y_z_spin": ["Al -1.29 -0.32 0.46 0.00", "N 0.59 -0.30 0.14 0.71", "O 0.97 -1.08 1.19 0.20", "O -1.95 1.00 -0.65 0.00", "O -1.92 -1.65 1.60 0.00", "O -1.59 0.90 1.94 0.00", "O -1.65 -1.60 -0.98 0.02", "In 2.02 -0.45 -1.93 0.00", "In -0.58 1.89 -2.10 0.00", "In 2.18 2.29 0.26 0.01", "O 0.65 3.18 -0.98 0.01", "O 1.04 1.03 -3.20 0.00", "O 3.36 0.99 -1.00 0.00"]}, "spin_on_all_atoms_by_element": {"HSE06": {"Al": 0.0, "In": 0.02, "N": 0.71, "O": 0.26}, "DD-PBE0": {"Al": 0.0, "In": 0.02, "N": 0.71, "O": 0.27}, "r²SCAN": {"Al": 0.0, "In": 0.02, "N": 0.7, "O": 0.28}, "PBEsol": {"Al": 0.0, "In": 0.03, "N": 0.64, "O": 0.32}, "PBEsol on the mesh": {"Al": 0.0, "In": 0.03, "N": 0.65, "O": 0.32}}, "isotopes": {"¹⁴N": {"I": "1", "γ/2π_MHz/T": 3.078, "Q_barn": 0.02044, "natural_abundance_percent": 99.632, "tests_on_radicals": {"with s-like spin": {"all_electron_a_in_HSE06_MHz": 127, "VASP's_error_percent": {"HSE06": 2, "r²SCAN": 13, "PBEsol": 5}}, "with pure p spin": {"all_electron_a_in_HSE06_MHz": 26.2, "VASP's_error_percent": {"HSE06": 6, "r²SCAN": 67, "PBEsol": 22}}, "VASP's_error_in_b_in_HSE06_percent": 3}}, "²⁷Al": {"I": "5/2", "γ/2π_MHz/T": 11.103, "Q_barn": 0.1466, "natural_abundance_percent": 100.0, "tests_on_radicals": {"with s-like spin": {"all_electron_a_in_HSE06_MHz": 640, "VASP's_error_percent": {"HSE06": -1, "r²SCAN": -5, "PBEsol": 0}}, "with pure p spin": {"all_electron_a_in_HSE06_MHz": -118, "VASP's_error_percent": {"HSE06": 4, "r²SCAN": 11, "PBEsol": -4}}, "VASP's_error_in_b_in_HSE06_percent": 0}}, "¹⁷O": {"I": "5/2", "γ/2π_MHz/T": -5.774, "Q_barn": -0.0256, "natural_abundance_percent": 0.038, "tests_on_radicals": {"with s-like spin": {"all_electron_a_in_HSE06_MHz": -275, "VASP's_error_percent": {"HSE06": 3, "r²SCAN": 15, "PBEsol": 6}}, "with pure p spin": {"all_electron_a_in_HSE06_MHz": -58.8, "VASP's_error_percent": {"HSE06": 5, "r²SCAN": 69, "PBEsol": 19}}, "VASP's_error_in_b_in_HSE06_percent": 2}}, "¹¹⁵In": {"I": "9/2", "γ/2π_MHz/T": 9.386, "Q_barn": 0.77, "natural_abundance_percent": 95.71, "tests_on_radicals": {"with s-like spin": {"all_electron_a_in_HSE06_MHz": 3007, "VASP's_error_percent": {"HSE06": -3, "r²SCAN": 0, "PBEsol": 1}}, "with pure p spin": {"all_electron_a_in_HSE06_MHz": -489, "VASP's_error_percent": {"HSE06": -3, "r²SCAN": 2, "PBEsol": -2}}, "VASP's_error_in_b_in_HSE06_percent": 0}}}, "about_the_shells": "No symmetry was imposed on the runs. The approximate point group has those of the crystal's operations that keep the nearby atoms within 0.07 Å (0.2 Å in a flexible network, if its bonds match), and the main spins and their couplings within 15%, in HSE06 or on a mesh if one was run. Spins and tensors are averaged over it, since the supercell and its k-point often have less symmetry than the defect. Where they split like nuclei by more than that, the group found is too low. A shell is the nuclei of one element that lie about as far from the defect's middle and whose principal values match within about 5% of the largest, by symmetry or by chance. Its values are their mean, and its place, neighbours and axis are those of one of them. Only the defect's own atoms, those with the most spin and the most strongly coupled are given, and none that lies nearly as close to the defect's image in the next cell. The values are for one frozen structure, whose spin can be gathered on fewer atoms than ESR finds. A real centre that hops or tunnels between like distortions shows their average, and one on another of the host's sites may differ.", "approximate_point_group": "C1", "shells": [{"nucleus": "¹⁴N", "count": 1, "role": "the defect's own and the one with the most spin in HSE06", "place_Å": "0.59 -0.30 0.14", "neighbours": "1 O at 1.37 Å, 1 Al at 1.91 Å and 1 In at 2.53 Å", "spin_on_each_atom": {"HSE06": 0.714, "DD-PBE0": 0.711, "r²SCAN": 0.703, "PBEsol": 0.644, "PBEsol on the mesh": 0.645}, "spin_in_its_sphere_in_HSE06": {"s": 0.019, "p": 0.465}, "isotropic_a_MHz": {"HSE06": 29.5, "DD-PBE0": 28.5, "r²SCAN": 51.4, "PBEsol": 18.4, "PBEsol on the mesh": 18.7}, "core's_part_of_a_in_HSE06_MHz": -36.0, "axial_b_MHz": {"HSE06": 35.8, "DD-PBE0": 35.6, "r²SCAN": 36.0, "PBEsol": 31.4, "PBEsol on the mesh": 31.4}, "principal_values_in_HSE06_MHz": [101, -7.71, -4.76], "axis_of_b_in_HSE06": "0.28 0.82 0.50", "quadrupole_coupling_eQVzz/h_MHz": {"HSE06": -5.99, "DD-PBE0": -5.98, "r²SCAN": -6.02, "PBEsol": -5.41, "PBEsol on the mesh": -5.39}, "η_in_HSE06": 0.57}, {"nucleus": "²⁷Al", "count": 1, "role": "the defect's own", "place_Å": "-1.29 -0.32 0.46", "from_the_nearest_atom_with_the_most_spin_Å": 1.91, "neighbours": "4 O at 1.85 to 1.96 Å and 1 N at 1.91 Å", "spin_on_each_atom": {"HSE06": 0.001, "DD-PBE0": 0.001, "r²SCAN": 0.0, "PBEsol": 0.003, "PBEsol on the mesh": 0.003}, "spin_in_its_sphere_in_HSE06": {"s": -0.002, "p": -0.002, "d": 0.002}, "isotropic_a_MHz": {"HSE06": -22.8, "DD-PBE0": -22.3, "r²SCAN": -23.0, "PBEsol": -16.4, "PBEsol on the mesh": -16.2}, "axial_b_MHz": {"HSE06": 1.4, "DD-PBE0": 1.41, "r²SCAN": 1.29, "PBEsol": 1.48, "PBEsol on the mesh": 1.49}, "principal_values_in_HSE06_MHz": [-24.3, -24.0, -20.0], "axis_of_b_in_HSE06": "0.86 -0.40 -0.32", "quadrupole_coupling_eQVzz/h_MHz": {"HSE06": -5.27, "DD-PBE0": -5.26, "r²SCAN": -5.1, "PBEsol": -5.11, "PBEsol on the mesh": -5.15}, "η_in_HSE06": 0.62}, {"nucleus": "¹⁷O", "count": 1, "place_Å": "0.97 -1.08 1.19", "from_the_nearest_atom_with_the_most_spin_Å": 1.37, "neighbours": "1 N at 1.37 Å and 2 In at 2.28 to 2.36 Å", "spin_on_each_atom": {"HSE06": 0.205, "DD-PBE0": 0.206, "r²SCAN": 0.206, "PBEsol": 0.224, "PBEsol on the mesh": 0.224}, "spin_in_its_sphere_in_HSE06": {"s": 0.004, "p": 0.163}, "isotropic_a_MHz": {"HSE06": -21.4, "DD-PBE0": -20.4, "r²SCAN": -36.4, "PBEsol": -11.4, "PBEsol on the mesh": -10.4}, "core's_part_of_a_in_HSE06_MHz": 29.4, "axial_b_MHz": {"HSE06": -36.9, "DD-PBE0": -37.0, "r²SCAN": -36.1, "PBEsol": -37.3, "PBEsol on the mesh": -37.3}, "principal_values_in_HSE06_MHz": [-95.1, 17.2, 13.8], "axis_of_b_in_HSE06": "0.35 0.81 0.48", "quadrupole_coupling_eQVzz/h_MHz": {"HSE06": -11.3, "DD-PBE0": -11.2, "r²SCAN": -11.2, "PBEsol": -10.3, "PBEsol on the mesh": -10.3}, "η_in_HSE06": 0.84}, {"nucleus": "¹¹⁵In", "count": 1, "place_Å": "2.14 -0.32 3.10", "from_the_nearest_atom_with_the_most_spin_Å": 3.34, "neighbours": "6 O at 2.13 to 2.36 Å", "spin_on_each_atom": {"HSE06": 0.01, "DD-PBE0": 0.01, "r²SCAN": 0.011, "PBEsol": 0.013, "PBEsol on the mesh": 0.013}, "spin_in_its_sphere_in_HSE06": {"s": 0.003, "p": 0.005, "d": 0.003}, "isotropic_a_MHz": {"HSE06": 79.2, "DD-PBE0": 80.4, "r²SCAN": 98.8, "PBEsol": 123, "PBEsol on the mesh": 118}, "axial_b_MHz": {"HSE06": 7.38, "DD-PBE0": 7.51, "r²SCAN": 7.66, "PBEsol": 8.95, "PBEsol on the mesh": 8.88}, "principal_values_in_HSE06_MHz": [93.9, 72.1, 71.5], "axis_of_b_in_HSE06": "0.58 0.22 0.79", "quadrupole_coupling_eQVzz/h_MHz": {"HSE06": 196, "DD-PBE0": 196, "r²SCAN": 186, "PBEsol": 190, "PBEsol on the mesh": 190}, "η_in_HSE06": 0.39}, {"nucleus": "¹¹⁵In", "count": 1, "place_Å": "2.02 -0.45 -1.93", "from_the_nearest_atom_with_the_most_spin_Å": 2.53, "neighbours": "5 O at 2.16 to 2.19 Å and 1 N at 2.53 Å", "spin_on_each_atom": {"HSE06": -0.003, "DD-PBE0": -0.003, "r²SCAN": -0.004, "PBEsol": -0.003, "PBEsol on the mesh": -0.003}, "spin_in_its_sphere_in_HSE06": {"s": -0.003, "p": -0.002}, "isotropic_a_MHz": {"HSE06": -74.4, "DD-PBE0": -73.3, "r²SCAN": -98.6, "PBEsol": -94.5, "PBEsol on the mesh": -96.6}, "axial_b_MHz": {"HSE06": -1.93, "DD-PBE0": -1.9, "r²SCAN": -2.29, "PBEsol": -1.82, "PBEsol on the mesh": -1.83}, "principal_values_in_HSE06_MHz": [-78.3, -73.6, -71.4], "axis_of_b_in_HSE06": "-0.38 0.57 0.73", "quadrupole_coupling_eQVzz/h_MHz": {"HSE06": 157, "DD-PBE0": 156, "r²SCAN": 146, "PBEsol": 144, "PBEsol on the mesh": 144}, "η_in_HSE06": 0.76}, {"nucleus": "¹¹⁵In", "count": 1, "place_Å": "2.17 -2.98 0.81", "from_the_nearest_atom_with_the_most_spin_Å": 3.18, "neighbours": "6 O at 2.10 to 2.28 Å", "spin_on_each_atom": {"HSE06": 0.005, "DD-PBE0": 0.005, "r²SCAN": 0.005, "PBEsol": 0.006, "PBEsol on the mesh": 0.007}, "spin_in_its_sphere_in_HSE06": {"s": 0.002, "p": 0.003, "d": 0.002}, "isotropic_a_MHz": {"HSE06": 45.1, "DD-PBE0": 45.7, "r²SCAN": 52.2, "PBEsol": 58.6, "PBEsol on the mesh": 61.9}, "axial_b_MHz": {"HSE06": 4.49, "DD-PBE0": 4.56, "r²SCAN": 4.48, "PBEsol": 5.12, "PBEsol on the mesh": 5.13}, "principal_values_in_HSE06_MHz": [54.1, 40.7, 40.5], "axis_of_b_in_HSE06": "-0.66 0.74 0.14", "quadrupole_coupling_eQVzz/h_MHz": {"HSE06": 197, "DD-PBE0": 197, "r²SCAN": 187, "PBEsol": 189, "PBEsol on the mesh": 190}, "η_in_HSE06": 0.45}, {"nucleus": "¹¹⁵In", "count": 1, "place_Å": "2.18 2.29 0.26", "from_the_nearest_atom_with_the_most_spin_Å": 3.04, "neighbours": "5 O at 2.10 to 2.17 Å", "spin_on_each_atom": {"HSE06": 0.011, "DD-PBE0": 0.011, "r²SCAN": 0.01, "PBEsol": 0.014, "PBEsol on the mesh": 0.014}, "spin_in_its_sphere_in_HSE06": {"s": -0.001, "p": 0.002, "d": 0.003}, "isotropic_a_MHz": {"HSE06": -20.9, "DD-PBE0": -20.4, "r²SCAN": -23.6, "PBEsol": 3.94, "PBEsol on the mesh": 3.94}, "axial_b_MHz": {"HSE06": 4.09, "DD-PBE0": 4.16, "r²SCAN": 4.1, "PBEsol": 5.31, "PBEsol on the mesh": 5.27}, "principal_values_in_HSE06_MHz": [-25.5, -24.4, -12.7], "axis_of_b_in_HSE06": "0.67 0.74 0.08", "quadrupole_coupling_eQVzz/h_MHz": {"HSE06": 329, "DD-PBE0": 328, "r²SCAN": 312, "PBEsol": 312, "PBEsol on the mesh": 312}, "η_in_HSE06": 0.19}, {"nucleus": "¹⁷O", "count": 1, "place_Å": "-1.65 -1.60 -0.98", "from_the_nearest_atom_with_the_most_spin_Å": 2.82, "neighbours": "1 Al at 1.96 Å and 3 In at 2.17 to 2.22 Å", "spin_on_each_atom": {"HSE06": 0.021, "DD-PBE0": 0.022, "r²SCAN": 0.025, "PBEsol": 0.029, "PBEsol on the mesh": 0.03}, "spin_in_its_sphere_in_HSE06": {"s": 0.001, "p": 0.017}, "isotropic_a_MHz": {"HSE06": -9.58, "DD-PBE0": -9.51, "r²SCAN": -11.2, "PBEsol": -9.13, "PBEsol on the mesh": -8.91}, "core's_part_of_a_in_HSE06_MHz": 2.83, "axial_b_MHz": {"HSE06": -3.7, "DD-PBE0": -3.72, "r²SCAN": -4.38, "PBEsol": -4.66, "PBEsol on the mesh": -4.7}, "principal_values_in_HSE06_MHz": [-17.0, -5.9, -5.86], "axis_of_b_in_HSE06": "0.90 0.35 0.25", "quadrupole_coupling_eQVzz/h_MHz": {"HSE06": -1.27, "DD-PBE0": -1.26, "r²SCAN": -1.13, "PBEsol": -1.15, "PBEsol on the mesh": -1.18}, "η_in_HSE06": 0.88}], "agreement_between_methods": {"about": "Each is against HSE06. The overlap is 1 − Σ|s − s′|/Σ(|s| + |s′|) over all atoms, and is 1 where their spins are the same. The counts and the mean are over the shells above that have a principal value of 5 MHz or more in HSE06, and the mean is of the changes' sizes, in the principal value whose axis lies nearest to that of HSE06's largest. DD-PBE0 has nearly HSE06's share of exact exchange in this host, so their agreement is little test.", "DD-PBE0": {"overlap_of_the_atoms'_spins": 1.0, "shells_with_the_same_sign_of_a": "8 of 8", "same_strongest_shell": true, "mean_change_in_the_largest_principal_value_percent": 1}, "r²SCAN": {"overlap_of_the_atoms'_spins": 0.98, "shells_with_the_same_sign_of_a": "8 of 8", "same_strongest_shell": true, "mean_change_in_the_largest_principal_value_percent": 17}, "PBEsol": {"overlap_of_the_atoms'_spins": 0.93, "shells_with_the_same_sign_of_a": "7 of 8", "same_strongest_shell": false, "mean_change_in_the_largest_principal_value_percent": 32}}, "host_crystal": {"space_group": "Ia-3", "primitive_cell_Å": ["5.0785 5.0785 5.0785", "5.0785 -5.0785 -5.0785", "-5.0785 5.0785 -5.0785"], "supercell_matrix": [[-1, 1, 0], [-1, -1, -2], [-1, -2, -1]], "nearest_image_Å": 14.4}, "run_times": ["a rough start in PBEsol or PBEsol+U, an HSE06 relaxation, and the couplings in HSE06 and then in the three other methods, and in PBEsol on a mesh, in VASP (160 atoms): 9,831 s on 32 vCPUs (Intel Xeon)."]}